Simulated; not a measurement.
{"formula": "Zr6RhTe2", "space_group": "P-62m", "property": "Bader charges", "method": {"name": "r²SCAN, with Bader's analysis of the density", "program": "our DFT code", "known_error": "In our tests on over 100 crystals, our DFT code's and VASP's mean charges of an element differed by 0.01 e in the median, and by about 0.3 e at most, in perchlorates, where our DFT code's match a calculation with all the electrons."}, "notes": ["Sites are numbered by element in the order of the structure's list, and are given only where an element's atoms differ by 0.05 e or more.", "A Bader charge is not an oxidation state: in a salt it's usually smaller, and in an alloy it also counts how the atoms share the space.", "Our own script averages the atoms' charges, and gives any maximum of the density on a bond between two like atoms of a non-metal or metalloid to those atoms.", "Electrons between the atoms, as in an electride, count as an atom's unless the density has a maximum there.", "The values leave out spin–orbit coupling."], "values": {"mean_charges_e": {"Zr": 0.98, "Rh": -2.43, "Te": -1.72}, "charges_of_unlike_sites_e": {"Zr1": 0.88, "Zr2": 1.08}, "mean_basin_volumes_Å3": {"Zr": 18.1, "Rh": 26.3, "Te": 30.4}}, "structure": {"cell": {"a": 7.829, "c": 3.682}, "sites": [["Zr", "3f", 0.4083, 0, 0], ["Zr", "3g", 0.7538, 0, 0.5], ["Rh", "1a", 0, 0, 0], ["Te", "2d", "1/3", "2/3", 0.5]], "relaxed_in": "r²SCAN", "starting_structure": "a calculated one, made by putting other elements into a structure from the Materials Project or the Crystallography Open Database and relaxing it with the learned potential PET-OMat"}, "ground_state": {"method": "r²SCAN", "program": "our DFT code", "energy_above_hull_meV_per_atom": 0, "magnetic_order": "none"}, "run_times": {"this_property": ["Our DFT code, r²SCAN single point with Bader charges (9 atoms, 686 k-points): 41 s on 4 vCPUs (AMD EPYC)."]}}